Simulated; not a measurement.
{"formula": "PdBi", "space_group": "P6_3/mmc", "property": "vacancy", "of": {"defect": "Pd vacancy", "charge": 0}, "method": {"name": "r²SCAN supercell, relaxed in a fixed cell", "program": "dft", "known_error": "In 25 pure metals the vacancy's energy was 0.3 eV from the measured one on average and up to 1.1 eV off; no alloy or metallic compound was checked, and of magnetic compounds only two oxides, whose O vacancies were 0.3 and 0.9 eV too high."}, "notes": ["It is in a supercell of 48 atoms that repeats every 10.3 Å.", "In the compound the chemical potential of Pd is at most its element's, and wherever it is lower, the vacancy costs less by as much.", "The values leave out spin–orbit coupling."], "caution": "Some of these results are doubtful; see the notes after them.", "structure": {"cell": {"a": 4.265, "c": 5.747}, "sites": [["Pd", "2a", 0, 0, 0], ["Bi", "2c", "1/3", "2/3", 0.25]], "relaxed_in": "r²SCAN", "starting_structure": "a measured one from the Crystallography Open Database"}, "values": {"formation_energy_with_its_atom_put_in_its_element_eV": 0.75, "the_same_with_no_atom_moved_eV": 0.84, "element_as": "fcc Pd (space group Fm-3m, ferromagnetic in r²SCAN, unlike the real metal; the moments lower that metal by about 10 meV per Pd atom)", "change_of_net_moment_muB": 0.0}, "ground_state": {"method": "r²SCAN", "program": "dft", "energy_above_hull_meV_per_atom": 0, "magnetic_order": "none"}, "notes_on_the_results": {"notes": ["The energy with no atom moved is rough, since it adds the gain by relaxing as found on the relaxation's coarser k-points.", "Relaxing moves the nearest atoms: 6 Bi by 0.05 Å inwards; 2 Pd by 0.01 Å outwards.", "The final run's finer k-points raised the vacancy's energy by 0.14 eV, which is included. A learned potential (PET-OMat) gave DFT its first guess, and found no other low minimum by pushing the atoms around this vacancy."]}, "run_times": {"this_property": ["The learned potential PET-OMat, relaxations of a supercell with a vacancy (47 atoms, 1 defect position): 24 s on 16 vCPUs (AMD EPYC).", "r²SCAN relaxation in a fixed cell, 2 runs (3×3×3 k-mesh, 4 steps): 26 s (47 atoms) and 27 s (48 atoms) on 16 vCPUs (AMD EPYC).", "r²SCAN single point, 4 runs (47 atoms): from 22 s (3×3×3 k-mesh) to 73 s (128 k-points) on 16 vCPUs (AMD EPYC), summing to 2.8 min.", "r²SCAN single point, 2 runs (4 atoms): 8 s (324 k-points) and 18 s (1,536 k-points) on 4 vCPUs (AMD EPYC).", "Together these used 67 vCPU-minutes.", "Its runs, timed or not, include those on the perfect crystal, but not any shared ones behind its element's energy."]}}